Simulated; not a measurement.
{"formula": "Rb4KNaBi2", "space_group": "P-6m2", "property": "effective masses", "method": {"name": "r²SCAN+rVV10 without spin–orbit coupling or phonons, as the bare bands' conductivity masses, averaged over each edge's carriers at 300 K", "program": "The DFT code and BoltzTraP2 26.3.1", "known_error": "In our tests on two lead chalcogenides, of whose gaps spin–orbit coupling takes much, masses without it were about four times the measured ones or more."}, "notes": ["A carrier's mass is the harmonic mean over directions.", "The distance to the next band is the least at one k-point, among the states within 0.1 eV of the edge.", "The remaining notes are on the crystal's structure and ground state.", "Without spin–orbit coupling, the gap in r²SCAN+rVV10 of a compound of Pb, Bi or Po can be far wider than the real one, as it is in PbTe and Bi₂Te₃.", "With spin–orbit coupling a gap in r²SCAN+rVV10 is usually too narrow, so it needn't be nearer the real one than the gap without."], "caution": "Some of these results are doubtful; see the notes after them.", "structure": {"cell": {"a": 6.027, "c": 11.523}, "sites": [["Rb", "2g", 0, 0, 0.3357], ["Rb", "2h", "1/3", "2/3", 0.1659], ["K", "1e", "2/3", "1/3", 0], ["Na", "1f", "2/3", "1/3", 0.5], ["Bi", "1a", 0, 0, 0], ["Bi", "1d", "1/3", "2/3", 0.5]], "relaxed_in": "r²SCAN+rVV10", "starting_structure": "a calculated one from the Open Quantum Materials Database"}, "values": {"electron_mass_mₑ": 0.11, "electron_masses_by_direction_mₑ": {"in the ab plane": 0.11, "along c": 0.12}, "electron_density_of_states_mass_mₑ": 0.1, "effective_density_of_conduction_states_at_300_K_per_cm3": 8.5e+17, "conduction_bottom_at": "Γ", "distance_to_the_next_conduction_band_eV": 1.84, "hole_mass_mₑ": 2.7, "hole_masses_by_direction_mₑ": {"in the ab plane": 1.9, "along c": 23}, "hole_density_of_states_mass_mₑ": 7.4, "effective_density_of_valence_states_at_300_K_per_cm3": 5.1e+20, "valence_top_at": "M", "distance_to_the_next_valence_band_eV": 0.0}, "ground_state": {"method": "r²SCAN+rVV10", "program": "dft", "energy_above_hull_meV_per_atom": 12, "magnetic_order": "none"}, "notes_on_the_results": {"notes": ["Spin–orbit coupling, which is left out, takes much of HSE06's gap, so the real masses may be far from these, and even several times lighter.", "With spin–orbit coupling HSE06 leaves little or no gap, so the real crystal may be a semimetal without these band edges.", "The remaining notes are on the crystal's structure and ground state.", "Spin–orbit coupling takes the ground state's density of states at the Fermi level from 0.00 to 0.11 per eV per atom."]}, "run_times": {"this_property": ["r²SCAN+rVV10 single point with band energies, 2 runs (8 atoms, 75 k-points): 13 s (bands at 23 k-points) and 16 s (bands at 24 k-points) on 4 vCPUs.", "r²SCAN+rVV10 single point with band energies, 4 runs (8 atoms, 75 k-points): from 7 s (bands at 89 k-points) to 29 s (bands at 320 k-points) on 16 vCPUs, summing to 57 s.", "BoltzTraP2, band interpolation and Boltzmann transport (8 atoms, 6 bands, 223 irreducible k-points): 12 s on 4 vCPUs (Intel Xeon).", "Together these used 18 vCPU-minutes."]}}